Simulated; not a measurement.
{"formula": "Zr3Zn2Al", "space_group": "P4/mmm", "property": "electric field gradients and quadrupole couplings", "method": {"name": "r²SCAN", "program": "dft", "known_error": "In our tests on 74 crystals, 83 quadrupole couplings of various elements lay typically 10% from the measured ones, and within 25% four times in five, though small ones can be far off."}, "notes": ["The gradients are for atoms at rest. Vzz is the tensor's principal value of largest size. A coupling is the size of eQVzz/h, for the isotope's tabulated quadrupole moment Q (Stone, IAEA, INDC(NDS)-0833, 2021). A site's number counts its element's sites in the structure's order."], "caution": "Some of these results are doubtful; see the notes after them.", "structure": {"cell": {"a": 3.094, "c": 11.661}, "sites": [["Zr", "1a", 0, 0, 0], ["Zr", "2g", 0, 0, 0.3279], ["Zn", "2h", 0.5, 0.5, 0.1627], ["Al", "1d", 0.5, 0.5, 0.5]], "relaxed_in": "r²SCAN", "starting_structure": "a calculated one from the Alexandria database"}, "values": {"sites": {"Zr1": {"Vzz_1e21_V_per_m2": 1.66, "asymmetry": 0.0, "isotope": "91Zr", "quadrupole_coupling_size_MHz": 7.05, "highest_NQR_line_MHz": 2.11}, "Zr2": {"Vzz_1e21_V_per_m2": 2.69, "asymmetry": 0.0, "isotope": "91Zr", "quadrupole_coupling_size_MHz": 11.5, "highest_NQR_line_MHz": 3.44}, "Zn": {"Vzz_1e21_V_per_m2": -2.23, "asymmetry": 0.0, "isotope": "67Zn", "quadrupole_coupling_size_MHz": 6.59, "highest_NQR_line_MHz": 1.98}, "Al": {"Vzz_1e21_V_per_m2": -2.38, "asymmetry": 0.0, "Vzz_axis": "along c", "isotope": "27Al", "quadrupole_coupling_size_MHz": 8.43, "highest_NQR_line_MHz": 2.53}}}, "ground_state": {"method": "r²SCAN", "program": "dft", "energy_above_hull_meV_per_atom": 52, "magnetic_order": "none"}, "notes_on_the_results": {"notes": ["By Löwdin's projections, Al's p orbital along the axis of Vzz holds 0.94 electrons, and the two across it 0.75 each on average. These counts move charge from anions to cations, so they compare only between sites with like neighbours, and to about 0.03 electron. In our tests an imbalance of under 0.2 electron followed the gradient poorly.", "At Zr1, Zr2 and Zn, a coarser mesh of k-points may change the gradient by up to a quarter, or by 0.04 × 10²¹ V/m² where it is small."]}, "run_times": {"this_property": ["r²SCAN single point with electric field gradients (6 atoms, 3,380 k-points): 10 s on 16 vCPUs (AMD EPYC).", "r²SCAN single point with electric field gradients (6 atoms, 1,734 k-points): 18 s on 4 vCPUs (AMD EPYC).", "r²SCAN single point (6 atoms, 726 k-points): 12 s on 4 vCPUs (AMD EPYC).", "Together these used 4.7 vCPU-minutes."]}}